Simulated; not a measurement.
{"formula": "Sc2CSb", "space_group": "R-3m", "property": "relaxed structure and formation energy", "method": {"name": "r²SCAN", "program": "dft", "known_error": "On compounds other than oxides and halides in our tests, it missed measured formation enthalpies by 0.06 eV per atom and volumes by 1.6% on average. Its competing phases and elements may have used any of our builds. Put on one zero, their energies agreed within 0.13 meV per atom in nine of ten, but about one magnetic run in fifty ended in another state."}, "notes": ["A learned potential took the relaxation's first steps, and DFT finished it. No distortion of lower symmetry was looked for, except any that an order of spins or orbitals brings, so the crystal may be unstable against one.", "The values with spin–orbit coupling rest on a further run, with no atom moved. All the others leave it out.", "The hull is built from a list of measured and predicted phases of these elements, in the same method. Most of those were relaxed by a learned potential and then loosely by DFT, which in a few left the potential's cell as it was.", "In our tests the cohesive energies of 22 transition metals missed by 0.4 eV per atom on average, and a compound carries its elements' errors in proportion.", "The states at the Fermi level are averaged over about 0.1 eV.", "The formation energy is relative to hcp Sc (ferromagnetic in r²SCAN, unlike the real metal; the moments lower that metal by about 40 meV per Sc atom), graphite and rhombohedral Sb."], "structure": {"cell": {"a": 3.422, "c": 21.378}, "sites": [["Sc", "6c", 0, 0, 0.2775], ["C", "3a", 0, 0, 0], ["Sb", "3b", 0, 0, 0.5]], "relaxed_in": "r²SCAN", "before_relaxation": {"source": "a calculated one from the Alexandria database", "space_group": "R-3m", "cell": {"a": 3.432, "c": 21.426}, "sites": [["Sc", "6c", 0, 0, 0.2774], ["C", "3a", 0, 0, 0], ["Sb", "3b", 0, 0, 0.5]]}}, "values": {"formation_energy_eV_per_atom": -0.859, "energy_above_hull_meV_per_atom": 18, "cohesive_energy_eV_per_atom": 5.41, "band_gap_eV": 0.0, "states_at_fermi_level_per_eV_per_atom": 0.27, "unenhanced_sommerfeld_coefficient_mJ_per_K2_per_mol_of_atoms": 0.63, "density_g_per_cm3": 5.14, "volume_Å3_per_atom": 18.06, "magnetic_order": "none", "formation_energy_with_spin_orbit_eV_per_atom": -0.859, "band_gap_with_spin_orbit_eV": 0.0, "states_at_fermi_level_with_spin_orbit_per_eV_per_atom": 0.27, "dimensions_of_bonding": 3, "is_polar": false, "nearest_neighbours_Å": {"Sc–C": 2.31, "Sc–Sb": 3.09}, "neighbours": {"Sc": "3 C at 2.31 Å, 3 Sb at 3.09 Å and 9 Sc (3 at 3.10 and 6 at 3.42 Å)", "C": "6 Sc at 2.31 Å [CSc₆ octahedron, angles 84 to 96°]", "Sb": "6 Sc at 3.09 Å and 6 Sb at 3.42 Å [cuboctahedron]"}, "lowest_mixture_of_other_formulas": [{"formula": "Sc3C4", "space_group": "P4/mnc", "share_of_atoms": 0.35, "formation_energy_eV_per_atom": -0.554, "structure_is_from": "the Materials Project"}, {"formula": "Sc4CSb2", "space_group": "I4/mmm", "share_of_atoms": 0.35, "formation_energy_eV_per_atom": -0.993, "structure_is_from": "OQMD"}, {"formula": "ScSb", "space_group": "Fm-3m", "share_of_atoms": 0.3, "formation_energy_eV_per_atom": -1.121, "structure_is_from": "the Materials Project"}], "energy_above_that_mixture_meV_per_atom": 18}, "notes_on_the_results": {"notes": ["Through its 3 C, Sc shares edges with 3 Sc, and corners with 9 Sc (Sc–C–Sc 96 to 180°). That count leaves out Sb.", "Another structure of this formula, one from OQMD in space group P6_3/mmc, lies 13 meV per atom below the crystal. That structure has a formation energy of −0.873 eV per atom and 18.0 Å³ per atom, and is listed with 8 atoms in its primitive cell. On its own mesh of k-points, that structure's gap is zero in r²SCAN.", "No lower state came from starting with parallel spins."]}, "run_times": {"relaxation_and_ground_state": ["The learned potential PET-MAD, first guess at the structure, which DFT may not use (4 atoms): 12 s on 4 vCPUs (AMD EPYC).", "r²SCAN single point, 4 runs (4 atoms): from 6 s (400 k-points, light settings) to 9 s (400 k-points, spin-polarised, light settings) on 4 vCPUs (AMD EPYC), summing to 31 s.", "r²SCAN relaxation (4 atoms, 578 k-points, 6 steps): 11 s on 4 vCPUs (AMD EPYC).", "r²SCAN relaxation (4 atoms, 3,200 k-points, 5 steps): 11 s on 16 vCPUs (AMD EPYC).", "r²SCAN single point with band energies (4 atoms, 722 k-points, bands at 319 k-points): 13 s on 4 vCPUs (AMD EPYC).", "r²SCAN single point with density of states (4 atoms, 2,646 k-points): 20 s on 4 vCPUs (AMD EPYC).", "r²SCAN+SOC single point with density of states (4 atoms, 2,646 k-points): 26 s on 16 vCPUs (AMD EPYC).", "Together these used 16 vCPU-minutes."]}}